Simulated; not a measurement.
{"formula": "InP", "space_group": "F-43m", "property": "point defect", "of": {"defect": "Sr on In's site"}, "method": {"name": "r²SCAN+rVV10 supercell at one k-point, searched from several starting structures in PBEsol, corrected for its size, and set against HSE06's band edges, with the energies of the states that are stable or nearly so from a larger supercell of 128 atoms", "program": "VASP 6.6.1, with our DFT code for the band edges and the permittivity, and pydefect 0.10.1 for the correction", "known_error": "Twenty-four acceptors' levels were 0.26 eV from measured ones on average, and mostly too deep, and localised holes were up to 0.8 eV too deep; formation energies were 0.5 eV off for Schottky and Frenkel pairs, nearly all in halides, and a like calculation of neutral oxygen vacancies was 0.8 eV off; those tests had no larger supercell, with which 21 acceptors' error fell from 0.22 to 0.16 eV."}, "notes": ["Charges from +1 to −1 were calculated, in a supercell of 54 atoms whose images lie 12.5 Å apart. There, at one mean-value k-point, away from Γ, VASP relaxed ten defect structures with PBEsol, and then, with r²SCAN+rVV10, the best at each charge that the defect held. A relaxation stops, often at its first step in the second functional, once it is predicted to gain under 4 meV more in the first or 8 meV in the second, and that gain is counted. One that runs out of steps may have up to 50 meV left. The size correction (after Kumagai and Oba) uses a static permittivity of 12.5."], "caution": "Some of these results are doubtful; see the notes after them.", "values": {"host_band_gap_eV": 1.42, "stable_charges": [1, 0, -1], "transition_levels": [{"charges": "+1/0", "above_valence_band_eV": null, "below_conduction_band_eV": null}, {"charges": "0/-1", "above_valence_band_eV": 0.47, "below_conduction_band_eV": 0.95, "kind": "hole localised at the defect"}], "formation_energy_with_fermi_level_at_valence_band_top_eV": {"+1": 2.38, "0": 2.57, "-1": 3.04}, "formation_energy_with_fermi_level_in_mid_gap_eV": 2.33, "growth_for_these_energies": {"favours_the_defect": "most", "chemical_potentials_from_elements_at_0_K_eV": {"Sr": -2.49, "In": -0.47}, "in_equilibrium_with": ["solid SrP₃ from the Materials Project", "solid SrIn₂P₂ from the Materials Project"]}, "unpaired_electrons": {"+1": 0, "0": 1, "-1": 0}}, "structure": {"cell": {"a": 5.886}, "sites": [["In", "4a", 0, 0, 0], ["P", "4c", 0.25, 0.25, 0.25]], "relaxed_in": "r²SCAN+rVV10", "starting_structure": "a measured one from the Crystallography Open Database"}, "ground_state": {"method": "r²SCAN+rVV10", "program": "our DFT code", "energy_above_hull_meV_per_atom": 0, "magnetic_order": "none"}, "notes_on_the_results": {"notes": ["Aligned by the mean electrostatic potential, HSE06's valence-band top lies 0.23 eV below r²SCAN+rVV10's, and its conduction-band bottom 0.12 eV above r²SCAN+rVV10's, whose gap is 1.06 eV with the supercell's settings. Unless it is said below, a deep level stays put while those edges move, so its depth changes by that edge's shift.", "With r²SCAN+rVV10, VASP also relaxed the states that are stable or nearly so in a larger supercell, of 128 atoms whose images lie 16.6 Å apart, and corrected them likewise. That changed their energies by +0.41 eV at +1, +0.11 eV at 0, +0.11 eV at 0 with the hole trapped and −0.14 eV at −1. The results include those changes, while the structures, the relaxation that follows a capture and any other state's energy are the first cell's. Counting from the valence-band top, the first cell alone gave (+1/0) unsettled at 0.50 eV; (0/−1) at 0.72 eV. A still larger cell might move (0/−1) and the formation energy by up to as much again, either way.", "The level (+1/0) isn't settled, since if the localised hole comes out too deep, it comes out too near the valence band. The crossing (+1/−1) doesn't depend on that, and lies 0.33 eV above the valence-band top. At the level (0/−1) the hole is localised on and around one P (one with 3 In and 1 Sr neighbours). Its energy is taken from the orbital that it empties, in the distorted cell with that orbital filled, since r²SCAN would spread it out, and moves with the valence-band top from r²SCAN to HSE06.", "At a charge of −1, it has 4 P at 2.78 to 2.83 Å, where In had 4 P at 2.55 Å, and lies 0.4 Å off the site. At a charge of +1, it has 6 P at 2.90 to 3.53 Å, where In had 4 P at 2.55 Å, and lies 1.2 Å off the site, and one P atom has moved 1.3 Å away from the defect's site, and two P have formed a bond of 2.32 Å. At a charge of 0 the defect has the localised hole. 30% of its orbital is on one P, with 35% in all on two more P and 8% on one Sr, up to 5.3 Å away. The first P's 3 bonds to In, of 2.49 Å, lengthen by between 0.02 and 0.05 Å, and its bond to Sr, of 2.79 Å, lengthens by 0.02 Å. The P moves 0.30 Å relative to those neighbours.", "The following capture's numbers are only for information, and aren't settled, since the carrier is loosely trapped, and in GaN such a one's emission came out 0.8 eV too low. At a charge of 0 the defect can capture an electron from the conduction-band bottom, which frees 0.95 eV. The atoms then move, by 7.4 amu^½ Å in mass-weighted distance, and give 0.28 eV to phonons, so the emission peaks at 0.67 eV. Of that relaxation, 0.04 eV is the correction for the cell's size, mostly for the ions' polarisation beyond it. The motion and its forces are only those within the cell. By the forces that set off that motion, the phonons' mean energy is 20 meV, and so the Huang–Rhys factor is 14. That makes the band 0.18 eV wide at half its height in the cold, and 0.29 eV at 300 K. The two states' parabolas cross 0.40 eV up, which is the classical barrier to capture without light. Any error in HSE06's gap passes into these energies.", "These numbers aren't settled, and are only for information. Counted from the valence-band top, the runs put the level (+1/0) at 0.20 eV.", "In GaN, two holes that spread as far over their neighbours as this one still came out about 0.2 eV too deep in the larger supercell. The charge 0 is stable by only 0.14 eV, which is within this method's error, so it may not be stable at all. This Sr has no valence electron left to give once the defect's charge is −1, so at +1 the further holes are on the host's atoms. Only the nearest neighbours are listed, so longer bonds may be left out.", "The functionals r²SCAN+rVV10, HSE06 and DD-RSH-CAM agree that this defect can turn positive (a donor level) or negative (an acceptor level), and that it is stable at a charge of +1, 0 and −1. A level counts here however deep it is, and needn't dope the crystal. Of the levels that can be compared, (0/−1) differs most: r²SCAN+rVV10, HSE06 and DD-RSH-CAM put it 33%, 23% and 32% of the way up their gaps, and differ by 10% of the gap. Levels that aren't settled in r²SCAN+rVV10 are left out of this comparison, and the functionals may differ more on those. These results aren't independent: each hybrid starts from r²SCAN+rVV10's structures and spins and tries no other charge, and r²SCAN+rVV10 takes HSE06's band edges.", "Across a series of dopants on In's site in this crystal, r²SCAN+rVV10, HSE06 and DD-RSH-CAM mostly agree on the trend of the levels that all three give as values. Among 12 dopants, 31 pairs of those levels have the same charges and lie at least 5% of the gap apart in some functional, and all three put 28 of these pairs in the same order. That leaves out any level that one of them doesn't settle, on which they may agree less. On whether a dopant can turn positive, negative, both or neither anywhere in the gap, they agree for 19 of the 21 whose stable charges all three give.", "The remaining notes are on the crystal's structure and ground state.", "At its size, the gap in r²SCAN+rVV10 is typically 20 to 40% too narrow, by our tests, and can be under half the real one."]}, "run_times": {"this_property": ["Our DFT code, r²SCAN single point, 2 runs (2 atoms): 2 s (6×6×6 k-mesh) and 3 s (9×9×9 k-mesh) on 4 vCPUs (Intel Xeon).", "Our DFT code, r²SCAN single point with band energies, 3 runs (2 atoms): from 4 s (7×7×7 k-mesh, bands at 4 k-points) to 7 s (6×6×6 k-mesh, bands at 45 k-points) on 4 vCPUs, summing to 17 s.", "Our DFT code, HSE06 single point with band energies (2 atoms, 7×7×7 k-mesh, bands at 2 k-points): 11 s on 16 vCPUs (AMD EPYC).", "Our DFT code, r²SCAN DFPT Γ-point phonons, permittivity and Born charges with their ground state (2 atoms, 432 k-points, 2,000-point k-mesh for the density and further k-points of its own for the field's response): 14 s on 4 vCPUs (AMD EPYC).", "pydefect, finite-size charge corrections, 18 runs: 1 to 2 s each on 4 vCPUs, summing to 34 s.", "Its runs, timed or not, include those on the perfect crystal, and any on an element, but not those behind its hull of competing phases."]}}